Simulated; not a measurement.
{"formula": "MnCrS4", "space_group": "C2/m", "property": "one free layer's structure and bands, and the energy to peel it off the crystal", "method": {"name": "r²SCAN+rVV10", "program": "dft", "known_error": "Layers with moments or a Hubbard U are all but untested against measurement, and in our tests of r²SCAN+rVV10 on others its exfoliation energies lay within the wide scatter of measurements for three crystals and 35% under the one measurement for a fourth, and of gapless layers only graphene has been compared, whose work function it put 0.3 eV too low."}, "notes": ["Energies are for each Å² that the layer has in the crystal.", "The layer's values leave out spin–orbit coupling.", "The free layer keeps the order of spins that it has within the crystal, and no other was tried.", "r²SCAN can give a metal moments that the real one lacks, so the layer's may be false, and so may the bands that it has with them.", "The shortest contact between the crystal's layers is S–S.", "The layer was relaxed with about 14 Å of vacuum between its images, keeping its symmetry, and wasn't tested for distortions or unstable vibrations. Its cell is converged to about 0.3% by its stress, with any steps made between relaxations in fixed cells.", "The space group and the ground state are the bulk crystal's, as are the sizes of the errors in the later notes, though their warnings about the method hold for the layer too.", "The remaining notes are on the crystal's structure and ground state.", "Without a U, r²SCAN+rVV10 can turn an insulating sulfide or selenide with moments into a metal, as r²SCAN did GaV₄S₈ in our tests, though most such metals had no gap in HSE06 either.", "r²SCAN+rVV10 can give a metal moments that are too large, or that the real one lacks, and can choose the wrong order."], "caution": "Some of these results are doubtful; see the notes after them.", "values": {"exfoliation_energy_meV_per_Å2": 25.4, "exfoliation_energy_meV_per_atom": 84, "exfoliation_energy_from_a_better_stacking_meV_per_Å2": 25.8, "layer_band_gap_eV": 0.0, "layer_states_at_fermi_level_per_eV_per_atom": 0.38, "layer_work_function_eV": 6.36, "layer_magnetic_order": "ferromagnetic", "layer_net_moment_μB_per_formula_unit": 5.15, "layer_thickness_between_outermost_nuclei_Å": 2.74, "layer_strain_when_freed_percent": {"least": -2.3, "greatest": -1.8}, "layer_spacing_in_the_crystal_Å": 5.33, "shortest_contact_between_layers_Å": 3.31}, "structure": {"free_layer": {"layer_group_in_its_standard_setting": "p2/m11", "cell": {"a": 3.313, "b": 5.714, "gamma": 90.0}, "columns": ["element", "x", "y", "height_Å", "moment_within_its_sphere_μB"], "atoms": [["Mn", 0.0, 0.0, 0.0, 3.01], ["Cr", 0.5, 0.5, 0.0, 2.46], ["S", 0.0, 0.6693, -1.369, -0.16], ["S", 0.5, 0.162, -1.357, -0.15], ["S", 0.5, 0.838, 1.357, -0.15], ["S", 0.0, 0.3307, 1.369, -0.16]], "relaxed_in": "r²SCAN+rVV10"}, "bulk_crystal": {"cell": {"a": 12.137, "b": 3.373, "c": 5.846, "beta": 118.65}, "sites": [["Mn", "2a", 0, 0, 0], ["Cr", "2d", 0, 0.5, 0.5], ["S", "4i", 0.1234, 0, 0.4532], ["S", "4i", 0.3772, 0, 0.0409]], "relaxed_in": "r²SCAN+rVV10", "starting_structure": "a calculated one from the Alexandria database"}}, "ground_state": {"method": "r²SCAN+rVV10", "program": "dft", "energy_above_hull_meV_per_atom": 58, "magnetic_order": "ferromagnetic"}, "notes_on_the_results": {"notes": ["By an estimate from runs of rigid layers, the crystal would gain 0.4 meV/Å² by sliding its layers to another stacking."]}, "run_times": {"this_property": ["r²SCAN+rVV10 single point, 11 runs (6 atoms, spin-polarised): from 9 s (170 k-points, cell with vacuum) to 63 s (2,210 k-points) on 16 vCPUs (AMD EPYC), summing to 7.3 min.", "r²SCAN+rVV10 relaxation in a fixed cell, 5 runs (6 atoms, 170 k-points, spin-polarised, cell with vacuum): from 15 s to 18 s (both of those: 4 steps) on 16 vCPUs (AMD EPYC), summing to 83 s.", "r²SCAN+rVV10 single point with band energies, 2 runs (6 atoms, 170 k-points, spin-polarised, cell with vacuum): 14 s (bands at 12 k-points) and 23 s (bands at 200 k-points) on 16 vCPUs (AMD EPYC).", "Together these used 2.5 vCPU-hours."]}}